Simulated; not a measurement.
{"formula": "Rb2CuV2O4(PO4)2", "space_group": "P2_1/c", "property": "infrared spectrum", "method": {"name": "r²SCAN, from the harmonic vibrations at Γ and the Born charges, with those charges from Berry phases, and with the electronic permittivity in HSE06", "program": "dft", "known_error": "In our tests of r²SCAN on 200 measured infrared and Raman lines of 41 crystals, half of the frequencies were within 1.6% and nine in ten within 7%, soft ones worst, but no intensity was compared with a measurement; none of those tests was on a magnet."}, "notes": ["In our tests HSE06's electronic permittivity was 5% below the measured one in MnO, and 7 to 25% below PBEsol+U's in four oxides.", "By symmetry, the optical modes are 27Ag + 27Bg, seen in Raman spectra alone; and 29Au + 28Bu, seen in infrared spectra alone.", "Only a few kinds of bond are examined in naming a mode's motion, so it may also stretch others.", "The lines are at their harmonic, transverse frequencies. Stability away from Γ wasn't calculated. Intensities are areas, averaged over directions and for a mole of the formula as it's written. A relative one has the largest as 100, and is null where symmetry forbids the line. Brackets give the direction of the field that is absorbed. Only the main shares of the kinetic energy are given.", "The remaining notes are on the crystal's structure and ground state.", "r²SCAN can choose the wrong magnetic order, or give one to a crystal that really has none."], "caution": "The crystal's structure or ground state is in some doubt; see the notes after the results.", "values": {"infrared_active_lines": 57, "strongest_line_cm-1": 985, "its_intensity_km_per_mol": 2336, "total_intensity_km_per_mol": 13356, "highest_polar_longitudinal_frequency_cm-1": 1143, "lines": [{"frequency_cm-1": 41, "symmetry": "Ag", "relative_intensity": null, "raman_active": true, "kinetic_energy": "O 59%, V 19%"}, {"frequency_cm-1": 50, "symmetry": "Bg", "relative_intensity": null, "raman_active": true, "kinetic_energy": "Rb 95%"}, {"frequency_cm-1": 53, "symmetry": "Ag", "relative_intensity": null, "raman_active": true, "kinetic_energy": "Rb 98%"}, {"frequency_cm-1": 53, "symmetry": "Au (∥ b)", "relative_intensity": 1, "raman_active": false, "kinetic_energy": "Rb 73%"}, {"frequency_cm-1": 56, "symmetry": "Au (∥ b)", "relative_intensity": 0, "raman_active": false, "kinetic_energy": "Rb 87%"}, {"frequency_cm-1": 59, "symmetry": "Bu (⊥ b)", "relative_intensity": 1, "raman_active": false, "kinetic_energy": "Rb 80%"}, {"frequency_cm-1": 63, "symmetry": "Au (∥ b)", "relative_intensity": 0, "raman_active": false, "kinetic_energy": "O 53%, Rb 15%"}, {"frequency_cm-1": 67, "symmetry": "Ag", "relative_intensity": null, "raman_active": true, "kinetic_energy": "Rb 90%"}, {"frequency_cm-1": 67, "symmetry": "Bu (⊥ b)", "relative_intensity": 2, "raman_active": false, "kinetic_energy": "Rb 69%, O 16%"}, {"frequency_cm-1": 71, "symmetry": "Bg", "relative_intensity": null, "raman_active": true, "kinetic_energy": "Rb 94%"}, {"frequency_cm-1": 82, "symmetry": "Bg", "relative_intensity": null, "raman_active": true, "kinetic_energy": "Rb 47%, O 37%, V 15%"}, {"frequency_cm-1": 87, "symmetry": "Bu (⊥ b)", "relative_intensity": 0, "raman_active": false, "kinetic_energy": "O 47%, Cu 26%"}, {"frequency_cm-1": 88, "symmetry": "Ag", "relative_intensity": null, "raman_active": true, "kinetic_energy": "Rb 45%, O 34%, V 15%"}, {"frequency_cm-1": 94, "symmetry": "Au (∥ b)", "relative_intensity": 2, "raman_active": false, "kinetic_energy": "O 37%, Rb 33%"}, {"frequency_cm-1": 96, "symmetry": "Ag", "relative_intensity": null, "raman_active": true, "kinetic_energy": "Rb 43%, O 42%"}, {"frequency_cm-1": 97, "symmetry": "Bu (⊥ b)", "relative_intensity": 1, "raman_active": false, "kinetic_energy": "Rb 68%, O 19%"}, {"frequency_cm-1": 99, "symmetry": "Bg", "relative_intensity": null, "raman_active": true, "kinetic_energy": "O 49%, Rb 40%"}, {"frequency_cm-1": 100, "symmetry": "Bu (⊥ b)", "relative_intensity": 0, "raman_active": false, "kinetic_energy": "O 61%, Cu 29%"}, {"frequency_cm-1": 101, "symmetry": "Au (∥ b)", "relative_intensity": 0, "raman_active": false, "kinetic_energy": "O 44%, Rb 34%"}, {"frequency_cm-1": 110, "symmetry": "Au (∥ b)", "relative_intensity": 0, "raman_active": false, "kinetic_energy": "Cu 47%, O 27%, Rb 17%"}, {"frequency_cm-1": 119, "symmetry": "Bg", "relative_intensity": null, "raman_active": true, "kinetic_energy": "O 68%"}, {"frequency_cm-1": 125, "symmetry": "Au (∥ b)", "relative_intensity": 0, "raman_active": false, "kinetic_energy": "O 50%, V 34%"}, {"frequency_cm-1": 125, "symmetry": "Bu (⊥ b)", "relative_intensity": 1, "raman_active": false, "kinetic_energy": "Cu 42%, O 38%"}, {"frequency_cm-1": 127, "symmetry": "Ag", "relative_intensity": null, "raman_active": true, "kinetic_energy": "O 78%"}, {"frequency_cm-1": 131, "symmetry": "Bg", "relative_intensity": null, "raman_active": true, "kinetic_energy": "O 52%, V 39%"}, {"frequency_cm-1": 143, "symmetry": "Ag", "relative_intensity": null, "raman_active": true, "kinetic_energy": "O 70%, V 23%"}, {"frequency_cm-1": 147, "symmetry": "Au (∥ b)", "relative_intensity": 0, "raman_active": false, "kinetic_energy": "O 56%, Cu 32%"}, {"frequency_cm-1": 155, "symmetry": "Bg", "relative_intensity": null, "raman_active": true, "kinetic_energy": "O 80%"}, {"frequency_cm-1": 160, "symmetry": "Bu (⊥ b)", "relative_intensity": 0, "raman_active": false, "kinetic_energy": "O 68%, V 15%"}, {"frequency_cm-1": 170, "symmetry": "Au (∥ b)", "relative_intensity": 0, "raman_active": false, "kinetic_energy": "O 66%, Cu 28%"}, {"frequency_cm-1": 170, "symmetry": "Ag", "relative_intensity": null, "raman_active": true, "kinetic_energy": "V 47%, O 38%"}, {"frequency_cm-1": 173, "symmetry": "Bu (⊥ b)", "relative_intensity": 0, "raman_active": false, "kinetic_energy": "O 56%, Cu 28%"}, {"frequency_cm-1": 186, "symmetry": "Ag", "relative_intensity": null, "raman_active": true, "kinetic_energy": "O 88%"}, {"frequency_cm-1": 189, "symmetry": "Bg", "relative_intensity": null, "raman_active": true, "kinetic_energy": "O 75%, V 16%"}, {"frequency_cm-1": 203, "symmetry": "Bg", "relative_intensity": null, "raman_active": true, "kinetic_energy": "O 73%, V 16%"}, {"frequency_cm-1": 211, "symmetry": "Au (∥ b)", "relative_intensity": 0, "raman_active": false, "kinetic_energy": "O 50%, V 28%, Cu 21%"}, {"frequency_cm-1": 223, "symmetry": "Bu (⊥ b)", "relative_intensity": 0, "raman_active": false, "kinetic_energy": "O 77%"}, {"frequency_cm-1": 226, "symmetry": "Bu (⊥ b)", "relative_intensity": 0, "raman_active": false, "kinetic_energy": "O 64%, V 21%"}, {"frequency_cm-1": 229, "symmetry": "Ag", "relative_intensity": null, "raman_active": true, "kinetic_energy": "O 70%, V 25%"}, {"frequency_cm-1": 231, "symmetry": "Bg", "relative_intensity": null, "raman_active": true, "kinetic_energy": "O 86%"}, {"frequency_cm-1": 233, "symmetry": "Au (∥ b)", "relative_intensity": 0, "raman_active": false, "kinetic_energy": "O 84%"}, {"frequency_cm-1": 252, "symmetry": "Ag", "relative_intensity": null, "raman_active": true, "kinetic_energy": "O 81%"}, {"frequency_cm-1": 255, "symmetry": "Au (∥ b)", "relative_intensity": 13, "raman_active": false, "kinetic_energy": "O 68%, V 19%"}, {"frequency_cm-1": 255, "symmetry": "Bu (⊥ b)", "relative_intensity": 1, "raman_active": false, "kinetic_energy": "O 73%"}, {"frequency_cm-1": 272, "symmetry": "Au (∥ b)", "relative_intensity": 31, "raman_active": false, "kinetic_energy": "O 52%, V 41%"}, {"frequency_cm-1": 273, "symmetry": "Bu (⊥ b)", "relative_intensity": 2, "raman_active": false, "kinetic_energy": "O 69%, V 17%"}, {"frequency_cm-1": 274, "symmetry": "Bg", "relative_intensity": null, "raman_active": true, "kinetic_energy": "O 75%"}, {"frequency_cm-1": 283, "symmetry": "Ag", "relative_intensity": null, "raman_active": true, "kinetic_energy": "O 83%"}, {"frequency_cm-1": 283, "symmetry": "Bg", "relative_intensity": null, "raman_active": true, "kinetic_energy": "O 74%"}, {"frequency_cm-1": 286, "symmetry": "Au (∥ b)", "relative_intensity": 0, "raman_active": false, "kinetic_energy": "O 63%, Cu 32%"}, {"frequency_cm-1": 289, "symmetry": "Bu (⊥ b)", "relative_intensity": 8, "raman_active": false, "kinetic_energy": "O 56%, Cu 39%"}, {"frequency_cm-1": 300, "symmetry": "Au (∥ b)", "relative_intensity": 2, "raman_active": false, "kinetic_energy": "O 81%"}, {"frequency_cm-1": 300, "symmetry": "Ag", "relative_intensity": null, "raman_active": true, "kinetic_energy": "O 87%"}, {"frequency_cm-1": 315, "symmetry": "Bu (⊥ b)", "relative_intensity": 28, "raman_active": false, "kinetic_energy": "O 59%, V 37%"}, {"frequency_cm-1": 328, "symmetry": "Bg", "relative_intensity": null, "raman_active": true, "kinetic_energy": "O 75%, P 16%"}, {"frequency_cm-1": 337, "symmetry": "Bg", "relative_intensity": null, "raman_active": true, "kinetic_energy": "O 88%"}, {"frequency_cm-1": 338, "symmetry": "Ag", "relative_intensity": null, "raman_active": true, "kinetic_energy": "O 86%"}, {"frequency_cm-1": 340, "symmetry": "Au (∥ b)", "relative_intensity": 7, "raman_active": false, "kinetic_energy": "O 76%"}, {"frequency_cm-1": 347, "symmetry": "Bu (⊥ b)", "relative_intensity": 2, "raman_active": false, "kinetic_energy": "O 77%, Cu 15%"}, {"frequency_cm-1": 355, "symmetry": "Bu (⊥ b)", "relative_intensity": 0, "raman_active": false, "kinetic_energy": "O 65%, Cu 22%"}, {"frequency_cm-1": 358, "symmetry": "Au (∥ b)", "relative_intensity": 2, "raman_active": false, "kinetic_energy": "O 56%, Cu 25%"}, {"frequency_cm-1": 358, "symmetry": "Ag", "relative_intensity": null, "raman_active": true, "kinetic_energy": "O 77%, V 18%"}, {"frequency_cm-1": 374, "symmetry": "Bg", "relative_intensity": null, "raman_active": true, "kinetic_energy": "O 63%, V 32%"}, {"frequency_cm-1": 395, "symmetry": "Bg", "relative_intensity": null, "raman_active": true, "kinetic_energy": "O 73%, V 23%"}, {"frequency_cm-1": 421, "symmetry": "Au (∥ b)", "relative_intensity": 0, "raman_active": false, "kinetic_energy": "O 83%, V 16%"}, {"frequency_cm-1": 426, "symmetry": "Ag", "relative_intensity": null, "raman_active": true, "kinetic_energy": "O 76%, V 20%"}, {"frequency_cm-1": 436, "symmetry": "Bu (⊥ b)", "relative_intensity": 2, "raman_active": false, "kinetic_energy": "O 72%, V 24%"}, {"frequency_cm-1": 456, "symmetry": "Bu (⊥ b)", "relative_intensity": 13, "raman_active": false, "kinetic_energy": "O 78%"}, {"frequency_cm-1": 458, "symmetry": "Ag", "relative_intensity": null, "raman_active": true, "kinetic_energy": "O 83%"}, {"frequency_cm-1": 469, "symmetry": "Ag", "relative_intensity": null, "raman_active": true, "kinetic_energy": "O 90%"}, {"frequency_cm-1": 469, "symmetry": "Bg", "relative_intensity": null, "raman_active": true, "kinetic_energy": "O 90%"}, {"frequency_cm-1": 475, "symmetry": "Au (∥ b)", "relative_intensity": 4, "raman_active": false, "kinetic_energy": "O 71%"}, {"frequency_cm-1": 479, "symmetry": "Bg", "relative_intensity": null, "raman_active": true, "kinetic_energy": "O 77%"}, {"frequency_cm-1": 534, "symmetry": "Bu (⊥ b)", "relative_intensity": 5, "raman_active": false, "kinetic_energy": "O 82%"}, {"frequency_cm-1": 547, "symmetry": "Au (∥ b)", "relative_intensity": 0, "raman_active": false, "kinetic_energy": "O 85%"}, {"frequency_cm-1": 552, "symmetry": "Ag", "relative_intensity": null, "raman_active": true, "kinetic_energy": "O 72%, P 28%"}, {"frequency_cm-1": 571, "symmetry": "Bg", "relative_intensity": null, "raman_active": true, "kinetic_energy": "O 79%, P 17%"}, {"frequency_cm-1": 577, "symmetry": "Bu (⊥ b)", "relative_intensity": 0, "raman_active": false, "kinetic_energy": "O 76%, P 17%"}, {"frequency_cm-1": 579, "symmetry": "Au (∥ b)", "relative_intensity": 7, "raman_active": false, "kinetic_energy": "O 67%, P 26%"}, {"frequency_cm-1": 588, "symmetry": "Au (∥ b)", "relative_intensity": 4, "raman_active": false, "kinetic_energy": "O 72%, P 23%"}, {"frequency_cm-1": 604, "symmetry": "Bu (⊥ b)", "relative_intensity": 5, "raman_active": false, "kinetic_energy": "O 67%, P 23%"}, {"frequency_cm-1": 606, "symmetry": "Bg", "relative_intensity": null, "raman_active": true, "kinetic_energy": "O 72%, P 24%"}, {"frequency_cm-1": 608, "symmetry": "Ag", "relative_intensity": null, "raman_active": true, "kinetic_energy": "O 75%, P 21%"}, {"frequency_cm-1": 631, "symmetry": "Ag", "relative_intensity": null, "raman_active": true, "kinetic_energy": "O 76%, P 21%"}, {"frequency_cm-1": 632, "symmetry": "Bu (⊥ b)", "relative_intensity": 11, "raman_active": false, "kinetic_energy": "O 75%, P 21%"}, {"frequency_cm-1": 634, "symmetry": "Au (∥ b)", "relative_intensity": 0, "raman_active": false, "kinetic_energy": "O 76%, P 19%"}, {"frequency_cm-1": 636, "symmetry": "Bg", "relative_intensity": null, "raman_active": true, "kinetic_energy": "O 76%, P 20%"}, {"frequency_cm-1": 938, "symmetry": "Bu (⊥ b)", "relative_intensity": 17, "raman_active": false, "kinetic_energy": "O 74%"}, {"frequency_cm-1": 942, "symmetry": "Au (∥ b)", "relative_intensity": 20, "raman_active": false, "kinetic_energy": "O 68%, P 26%", "motion": "stretches P–O"}, {"frequency_cm-1": 946, "symmetry": "Bg", "relative_intensity": null, "raman_active": true, "kinetic_energy": "O 75%, P 24%", "motion": "stretches P–O"}, {"frequency_cm-1": 949, "symmetry": "Ag", "relative_intensity": null, "raman_active": true, "kinetic_energy": "O 69%, P 30%", "motion": "stretches P–O"}, {"frequency_cm-1": 952, "symmetry": "Au (∥ b)", "relative_intensity": 69, "raman_active": false, "kinetic_energy": "O 68%, V 25%", "motion": "stretches V–O"}, {"frequency_cm-1": 965, "symmetry": "Ag", "relative_intensity": null, "raman_active": true, "kinetic_energy": "O 69%, V 31%", "motion": "stretches V–O"}, {"frequency_cm-1": 967, "symmetry": "Bg", "relative_intensity": null, "raman_active": true, "kinetic_energy": "O 70%, V 29%", "motion": "stretches V–O"}, {"frequency_cm-1": 969, "symmetry": "Bu (⊥ b)", "relative_intensity": 48, "raman_active": false, "kinetic_energy": "O 73%, V 25%", "motion": "stretches V–O"}, {"frequency_cm-1": 971, "symmetry": "Au (∥ b)", "relative_intensity": 23, "raman_active": false, "kinetic_energy": "O 77%, V 19%", "motion": "stretches V–O"}, {"frequency_cm-1": 979, "symmetry": "Ag", "relative_intensity": null, "raman_active": true, "kinetic_energy": "O 72%, P 21%", "motion": "stretches P–O"}, {"frequency_cm-1": 983, "symmetry": "Bg", "relative_intensity": null, "raman_active": true, "kinetic_energy": "O 80%, V 15%", "motion": "stretches V–O"}, {"frequency_cm-1": 985, "symmetry": "Bu (⊥ b)", "relative_intensity": 100, "raman_active": false, "kinetic_energy": "O 68%, P 30%", "motion": "stretches P–O"}, {"frequency_cm-1": 991, "symmetry": "Au (∥ b)", "relative_intensity": 9, "raman_active": false, "kinetic_energy": "O 93%", "motion": "stretches P–O"}, {"frequency_cm-1": 995, "symmetry": "Ag", "relative_intensity": null, "raman_active": true, "kinetic_energy": "O 75%", "motion": "stretches V–O"}, {"frequency_cm-1": 1002, "symmetry": "Bu (⊥ b)", "relative_intensity": 21, "raman_active": false, "kinetic_energy": "O 74%", "motion": "stretches P–O and V–O"}, {"frequency_cm-1": 1004, "symmetry": "Bg", "relative_intensity": null, "raman_active": true, "kinetic_energy": "O 80%", "motion": "stretches P–O"}, {"frequency_cm-1": 1021, "symmetry": "Ag", "relative_intensity": null, "raman_active": true, "kinetic_energy": "O 79%, P 20%", "motion": "stretches P–O"}, {"frequency_cm-1": 1026, "symmetry": "Bu (⊥ b)", "relative_intensity": 59, "raman_active": false, "kinetic_energy": "O 73%, P 26%", "motion": "stretches P–O"}, {"frequency_cm-1": 1051, "symmetry": "Au (∥ b)", "relative_intensity": 20, "raman_active": false, "kinetic_energy": "O 59%, P 41%", "motion": "stretches P–O"}, {"frequency_cm-1": 1075, "symmetry": "Bg", "relative_intensity": null, "raman_active": true, "kinetic_energy": "O 62%, P 37%", "motion": "stretches P–O"}, {"frequency_cm-1": 1093, "symmetry": "Bu (⊥ b)", "relative_intensity": 10, "raman_active": false, "kinetic_energy": "O 66%, P 33%", "motion": "stretches P–O"}, {"frequency_cm-1": 1095, "symmetry": "Ag", "relative_intensity": null, "raman_active": true, "kinetic_energy": "O 63%, P 37%", "motion": "stretches P–O"}, {"frequency_cm-1": 1110, "symmetry": "Au (∥ b)", "relative_intensity": 15, "raman_active": false, "kinetic_energy": "O 65%, P 34%", "motion": "stretches P–O"}, {"frequency_cm-1": 1141, "symmetry": "Bg", "relative_intensity": null, "raman_active": true, "kinetic_energy": "O 64%, P 36%", "motion": "stretches P–O"}]}, "structure": {"cell": {"a": 4.965, "b": 11.406, "c": 9.558, "beta": 94.31}, "sites": [["Rb", "4e", 0.07, 0.1335, 0.3923], ["Cu", "2a", 0, 0, 0], ["V", "4e", 0.4442, 0.6106, 0.7534], ["P", "4e", 0.4878, 0.6407, 0.4223], ["O", "4e", 0.1279, 0.6203, 0.7814], ["O", "4e", 0.1871, 0.6144, 0.3966], ["O", "4e", 0.3368, 0.0332, 0.1156], ["O", "4e", 0.4083, 0.0181, 0.6374], ["O", "4e", 0.4324, 0.1715, 0.923], ["O", "4e", 0.4289, 0.2429, 0.1692]], "relaxed_in": "r²SCAN", "starting_structure": "a measured one from the Crystallography Open Database"}, "ground_state": {"method": "r²SCAN", "program": "dft", "energy_above_hull_meV_per_atom": 0, "magnetic_order": "ferromagnetic", "kind_of_order_is_decided_in_this_method": false}, "notes_on_the_results": {"notes": ["The Born charges, as means over directions and each element's atoms, are 1.33 for Rb, 1.86 for Cu, 3.65 for V, 4.03 for P and −1.66 for O. A line's dipole needn't follow from the mean Born charges, since their principal values run from 0.96 to 2.91 for Cu, from 2.82 to 4.87 for V, from 3.36 to 4.80 for P and from −4.27 to −0.48 for O.", "The remaining notes are on the crystal's structure and ground state.", "The magnetic order is undecided, since the lowest states are too close to rank with confidence.", "Without a U, the gap in r²SCAN of a compound with moments on an open d shell can be several times too narrow."]}, "run_times": {"this_property": ["r²SCAN finite-difference Γ-point phonons with their ground state (38 atoms, 36 k-points, spin-polarised): 42 min on 16 vCPUs (Intel Xeon).", "r²SCAN single point with Berry-phase polarisation, 58 runs (38 atoms, 54 k-points, spin-polarised): 36 s to 2.3 min each on 16 vCPUs (Intel Xeon), summing to 83 min.", "HSE06 single point (38 atoms, 8 k-points, spin-polarised): 91 s on 16 vCPUs (Intel Xeon).", "HSE06 DFPT permittivity and Born charges with their ground state (38 atoms, 8 k-points, further k-points of its own for the field's response, spin-polarised): 17 min on 32 vCPUs (Intel Xeon).", "Together these used 43 vCPU-hours."]}}